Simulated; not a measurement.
{"formula": "SrSO4", "space_group": "Pnma", "property": "electric field gradients and quadrupole couplings", "method": {"name": "r²SCAN", "program": "dft", "known_error": "In our tests on 74 crystals, 83 quadrupole couplings of various elements lay typically 10% from the measured ones, and within 25% four times in five, though small ones can be far off."}, "notes": ["The gradients are for atoms at rest. Vzz is the tensor's principal value of largest size. A coupling is the size of eQVzz/h, for the isotope's tabulated quadrupole moment Q (Stone, IAEA, INDC(NDS)-0833, 2021). A site's number counts its element's sites in the structure's order.", "The remaining notes are on the crystal's structure and ground state.", "The gap in r²SCAN is typically 20 to 30% too narrow, by our tests."], "caution": "Some of these results are doubtful; see the notes after them.", "values": {"sites": {"Sr": {"Vzz_1e21_V_per_m2": 4.44, "asymmetry": 0.78, "isotope": "87Sr", "quadrupole_coupling_size_MHz": 32.7, "highest_NQR_line_MHz": 5.18}, "S": {"Vzz_1e21_V_per_m2": -0.6, "asymmetry": 0.88, "isotope": "33S", "quadrupole_coupling_size_MHz": 1.0, "highest_NQR_line_MHz": 0.563}, "O1": {"Vzz_1e21_V_per_m2": 13.0, "asymmetry": 0.01, "Vzz_axis": "towards a neighbouring S", "isotope": "17O", "quadrupole_coupling_size_MHz": 8.07, "highest_NQR_line_MHz": 2.42}, "O2": {"Vzz_1e21_V_per_m2": 13.1, "asymmetry": 0.01, "Vzz_axis": "towards a neighbouring S", "isotope": "17O", "quadrupole_coupling_size_MHz": 8.11, "highest_NQR_line_MHz": 2.43}, "O3": {"Vzz_1e21_V_per_m2": 13.0, "asymmetry": 0.02, "Vzz_axis": "towards a neighbouring S", "isotope": "17O", "quadrupole_coupling_size_MHz": 8.03, "highest_NQR_line_MHz": 2.41}}}, "structure": {"cell": {"a": 8.361, "b": 5.353, "c": 6.884}, "sites": [["Sr", "4c", 0.1838, 0.25, 0.1572], ["S", "4c", 0.0629, 0.25, 0.6842], ["O", "4c", 0.1952, 0.25, 0.5421], ["O", "4c", 0.4057, 0.25, 0.9095], ["O", "8d", 0.0781, 0.0249, 0.8104]], "relaxed_in": "r²SCAN", "starting_structure": "a measured one from the Crystallography Open Database"}, "measured": ["The measured quadrupole coupling of its S atoms is 1.31 MHz, for ³³S, by solid-state NMR (quoted by Gerothanassis and Kridvin, Molecules, 2024).", "The measured quadrupole coupling of its Sr atoms is 28.3 MHz, for ⁸⁷Sr, by solid-state NMR, on a powder (Faucher, thesis, 2016).", "The measured asymmetry of the field gradient of its S atoms is 0.84 ± 0.1, by solid-state NMR (quoted by Gerothanassis and Kridvin, Molecules, 2024).", "The measured asymmetry of the field gradient of its Sr atoms is 0.7, by solid-state NMR, on a powder (Faucher, thesis, 2016)."], "ground_state": {"method": "r²SCAN", "program": "dft", "energy_above_hull_meV_per_atom": 0, "magnetic_order": "none"}, "notes_on_the_results": {"notes": ["By Löwdin's projections, O1's p orbital along the axis of Vzz holds 1.44 electrons, and the two across it 1.77 each on average; O2's p orbital along the axis of Vzz holds 1.45 electrons, and the two across it 1.78 each on average; O3's p orbital along the axis of Vzz holds 1.44 electrons, and the two across it 1.77 each on average. These counts move charge from anions to cations, so they compare only between sites with like neighbours, and to about 0.03 electron. In our tests such counts followed large changes of a gradient, but not always those of about 10%.", "Where the asymmetry is near 1, Vzz's sign and axis say little."]}, "run_times": {"this_property": ["r²SCAN single point with electric field gradients (24 atoms, 120 k-points): 8 s on 4 vCPUs (AMD EPYC).", "r²SCAN single point (24 atoms, 120 k-points): 14 s on 4 vCPUs (AMD EPYC).", "Together these used 88 vCPU-seconds."]}}